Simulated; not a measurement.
{"formula": "Sn3TeSeS", "space_group": "P2_1/m", "property": "spin–orbit splittings at the band edges", "method": {"name": "r²SCAN with spin–orbit coupling", "program": "dft", "known_error": "In our tests on 11 semiconductors with no atom heavier than tellurium, r²SCAN's split-off energies were typically 5% under the measured ones (in Carrier and Wei, arXiv:cond-mat/0403409), while its gaps are usually too narrow, and its spin splittings have had only one test against measurement (Sakano et al., arXiv:1205.3005)."}, "notes": ["The bands, and so the gap, were made self-consistent with spin–orbit coupling, with no atom moved.", "The crystal has an inversion, which with time reversal keeps every level twofold, so no band's spins are split.", "Coordinates of k are in the reciprocal axes of the conventional cell."], "caution": "The crystal's structure or ground state is in some doubt; see the notes after the results.", "structure": {"cell": {"a": 8.571, "b": 4.185, "c": 9.903, "beta": 106.61}, "sites": [["Sn", "2e", 0.0357, 0.25, 0.2821], ["Sn", "2e", 0.2833, 0.25, 0.9641], ["Sn", "2e", 0.5888, 0.25, 0.4051], ["Te", "2e", 0.7488, 0.25, 0.7776], ["Se", "2e", 0.1882, 0.25, 0.5662], ["S", "2e", 0.5789, 0.25, 0.137]], "relaxed_in": "r²SCAN+rVV10", "starting_structure": "a calculated one from the Alexandria database"}, "values": {"r²SCAN_gap_without_the_coupling_eV": 0.39, "r²SCAN_gap_with_the_coupling_eV": 0.36, "valence_top_at": "near k = (0.02, 0, 0.06)", "conduction_bottom_at": "near k = (0, 0.33, 0)", "valence_spin_splitting_meV": 0, "valence_spin_splitting_coefficient_α_eV_Å": 0, "conduction_spin_splitting_meV": 0, "conduction_spin_splitting_coefficient_α_eV_Å": 0}, "ground_state": {"method": "r²SCAN+rVV10", "program": "dft", "energy_above_hull_meV_per_atom": 41, "magnetic_order": "none"}, "notes_on_the_results": {"notes": ["Without the coupling, neither edge is a threefold level that lies clear of the other bands, so no split-off energy is given.", "The remaining notes are on the crystal's structure and ground state.", "In r²SCAN+rVV10, a gap as narrow as this crystal's is often half the real one, or less."]}, "run_times": {"this_property": ["r²SCAN single point, 2 runs (12 atoms): 10 s (30 k-points) and 18 s (120 k-points) on 4 vCPUs (AMD EPYC).", "r²SCAN single point with band energies (12 atoms, 72 k-points, bands at 137 k-points): 17 s on 16 vCPUs (AMD EPYC).", "r²SCAN single point with band energies, 2 runs (12 atoms, 72 k-points): 19 s (bands at 24 k-points) and 19 s (bands at 8 k-points) on 4 vCPUs (AMD EPYC).", "r²SCAN+SOC single point with band energies (12 atoms, 48 k-points, with a search for the band edges over many further k-points): 21 s on 16 vCPUs (AMD EPYC).", "Together these used 15 vCPU-minutes."]}}